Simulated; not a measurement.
{"formula": "SrCa3F8", "space_group": "Pm-3m", "property": "band gap", "method": {"name": "HSE06, without phonons or spin–orbit coupling, but for the values that name the coupling", "program": "dft"}, "structure": {"cell": {"a": 5.531}, "sites": [["Sr", "1a", 0, 0, 0], ["Ca", "3c", 0, 0.5, 0.5], ["F", "8g", 0.2561, 0.2561, 0.2561]], "relaxed_in": "r²SCAN", "starting_structure": "a calculated one from the Alexandria database"}, "values": {"band_gap_eV": 9.23, "gap_type": "direct", "valence_top_at": "Γ", "conduction_bottom_at": "Γ", "least_direct_gap_eV": 9.23, "band_gap_with_spin_orbit_eV": 9.23}, "ground_state": {"method": "r²SCAN", "program": "dft", "energy_above_hull_meV_per_atom": 13, "band_gap_eV": 7.78, "magnetic_order": "none"}, "notes_on_the_results": {"notes": ["Spin–orbit coupling doesn't change the gap in r²SCAN on this structure, and so is taken not to change HSE06's."], "on_the_method": {"known_error": "In our tests on 19 halides to which it gave over 6 eV, HSE06 was 2 eV narrower than the measured gap on average."}}, "run_times": {"this_property": ["HSE06 single point (12 atoms, 32 k-points): 8 s on 16 vCPUs (AMD EPYC).", "r²SCAN+SOC single point with band energies (12 atoms, 54 k-points, with a search for the band edges over many further k-points): 7 s on 16 vCPUs (AMD EPYC).", "Together these used 4.0 vCPU-minutes.", "Of these, the runs added for a study of the band edges with spin–orbit coupling (methods run: r²SCAN+SOC) used 1.9 vCPU-minutes.", "A calculation may also rest on runs that weren't added for it."]}}